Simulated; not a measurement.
{"formula": "GaAlO2", "space_group": "R-3m", "property": "relaxed structure and formation energy", "method": {"name": "r²SCAN", "program": "dft", "known_error": "On oxides and halides in our tests, it missed measured formation enthalpies by 0.07 eV per atom and volumes by 1% on average. Its competing phases and elements may have used one too. Put on one zero, their energies agreed within 0.13 meV per atom in nine of ten, but about one magnetic run in fifty ended in another state."}, "notes": ["A learned potential took the relaxation's first steps, and DFT finished it. No distortion of lower symmetry was looked for, except any that an order of spins or orbitals brings, so the crystal may be unstable against one.", "The hull is built from a list of measured and predicted phases of these elements, in the same method. Most of those were relaxed by a learned potential and then loosely by DFT, which in a few left the potential's cell as it was.", "The formation energy is relative to α-Ga, fcc Al and O₂ molecules.", "Our list of phases has no other structure of this formula, so none was compared."], "caution": "Some of these results are doubtful; see the notes after them.", "structure": {"cell": {"a": 2.801, "c": 18.183}, "sites": [["Ga", "3a", 0, 0, 0], ["Al", "3b", 0, 0, 0.5], ["O", "6c", 0, 0, 0.1128]], "relaxed_in": "r²SCAN", "before_relaxation": {"source": "a calculated one from the Alexandria database", "space_group": "R-3m", "cell": {"a": 2.807, "c": 18.27}, "sites": [["Ga", "3a", 0, 0, 0], ["Al", "3b", 0, 0, 0.5], ["O", "6c", 0, 0, 0.1127]]}}, "values": {"formation_energy_eV_per_atom": -2.412, "energy_above_hull_meV_per_atom": 97, "cohesive_energy_eV_per_atom": 5.44, "band_gap_eV": 0.0, "states_at_fermi_level_per_eV_per_atom": 0.01, "unenhanced_sommerfeld_coefficient_mJ_per_K2_per_mol_of_atoms": 0.02, "density_g_per_cm3": 5.19, "volume_Å3_per_atom": 10.3, "magnetic_order": "none", "dimensions_of_bonding": 3, "is_polar": false, "nearest_neighbours_Å": {"Al–O": 1.89, "Ga–O": 2.05}, "neighbours": {"Ga": "2 O at 2.05 Å (180° apart)", "Al": "6 O at 1.89 Å [AlO₆ octahedron, angles 84 to 96°]", "O": "3 Al at 1.89 Å and 1 Ga at 2.05 Å"}, "shortest_distances_of_other_pairs_Å": {"Ga–Ga": 2.8, "Al–Al": 2.8, "Ga–Al": 3.44}, "lowest_mixture_of_other_formulas": [{"formula": "Al2O3", "space_group": "R-3c", "share_of_atoms": 0.625, "formation_energy_eV_per_atom": -3.308, "structure_is_from": "the Materials Project"}, {"formula": "GaO", "space_group": "Pbca", "share_of_atoms": 0.25, "formation_energy_eV_per_atom": -1.769, "structure_is_from": "our own calculations"}, {"formula": "Ga", "share_of_atoms": 0.125}], "energy_above_that_mixture_meV_per_atom": 97}, "notes_on_the_results": {"notes": ["The states at the Fermi level are averaged over about 0.1 eV. The mesh of k-points doesn't resolve so few, so they and the Sommerfeld coefficient are only rough.", "Through its 6 O, Al shares edges with 6 Al. That count leaves out Ga.", "No moments survive from a start with parallel spins.", "It has no gap, as the valence and conduction bands overlap, by at least 0.10 eV.", "Its bands, in r²SCAN, touch or overlap only slightly, and that functional can close a real gap."]}, "run_times": {"relaxation_and_ground_state": ["The learned potential PET-MAD, first guess at the structure, which DFT may not use (4 atoms): 12 s on 4 vCPUs (Intel Xeon).", "r²SCAN single point, 2 runs (4 atoms): 3 s (968 k-points) and 5 s (256 k-points, spin-polarised) on 4 vCPUs (Intel Xeon 6975P-C).", "r²SCAN relaxation (4 atoms, 512 k-points, 6 steps): 7 s on 4 vCPUs (Intel Xeon Platinum 8488C).", "r²SCAN single point with band energies, 5 runs (4 atoms, 578 k-points): from 3 s (bands at 14 k-points) to 27 s (bands at 1,956 k-points) on 4 vCPUs, summing to 44 s.", "Together these used 4.7 vCPU-minutes."]}}